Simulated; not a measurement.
{"formula": "CeHf3O8", "space_group": "P-1", "property": "point defect", "of": {"defect": "Al on Hf's site", "site": ["Hf", "2i", 0.2333, 0.7095, 0.9865]}, "method": {"name": "HSE06 supercell at one k-point, with the atoms held where r²SCAN left them after a search in PBEsol, and corrected for its size", "program": "VASP 6.6.1, with our DFT code for the band gap and the permittivities, and pydefect 0.10.1 for the correction", "known_error": "Only two deep acceptors' levels were checked, which were 0.06 and 0.13 eV deeper than measured."}, "notes": ["This Al has no valence electron left to give once the defect's charge is −1, so at +1 the further holes are on the host's atoms. Only the nearest neighbours are listed, so longer bonds may be left out.", "The remaining notes are on the crystal's structure and ground state.", "The gap in r²SCAN is typically 20 to 30% too narrow, by our tests."], "caution": "Some of these results are doubtful; see the notes after them.", "structure": {"cell": {"a": 5.239, "b": 5.429, "c": 10.404, "alpha": 89.47, "beta": 88.98, "gamma": 82.34}, "sites": [["Ce", "2i", 0.2369, 0.2131, 0.2633], ["Hf", "2i", 0.2225, 0.7101, 0.4822], ["Hf", "2i", 0.2289, 0.2222, 0.7698], ["Hf", "2i", 0.2333, 0.7095, 0.9865], ["O", "2i", 0.0119, 0.4838, 0.1216], ["O", "2i", 0.0455, 0.9601, 0.1212], ["O", "2i", 0.0505, 0.465, 0.6238], ["O", "2i", 0.065, 0.9808, 0.6203], ["O", "2i", 0.4281, 0.9067, 0.8629], ["O", "2i", 0.4434, 0.8539, 0.3464], ["O", "2i", 0.4483, 0.3687, 0.4094], ["O", "2i", 0.4683, 0.3985, 0.8906]], "relaxed_in": "r²SCAN", "starting_structure": "an ordered model of a disordered alloy, made by putting other elements into a structure from the Materials Project or the Crystallography Open Database and relaxing it with the learned potential PET-OMat"}, "values": {"host_band_gap_eV": 3.92, "stable_charges": [1, -1], "transition_levels": [{"charges": "+1/-1", "above_valence_band_eV": 1.17, "below_conduction_band_eV": 2.75}]}, "ground_state": {"method": "r²SCAN", "program": "our DFT code", "energy_above_hull_meV_per_atom": 62, "magnetic_order": "none"}, "notes_on_the_results": {"notes": ["Charges from +1 to −1 were calculated, in a supercell of 96 atoms whose images lie 10.9 Å apart. There, at one mean-value k-point, away from Γ, VASP relaxed eleven defect structures with PBEsol, and then, with r²SCAN, the best at each charge that the defect held. A relaxation stops, often at its first step in the second functional, once it is predicted to gain under 4 meV more in the first or 8 meV in the second, and that gain is counted. One that runs out of steps may have up to 50 meV left. The size correction (after Kumagai and Oba) uses a static permittivity of 20 to 31 by axis. Of three sites it is on the one that is lowest at a charge of −1, by 0.39 and 0.61 eV in PBEsol. Its other charges were started only there, and on another site its levels may differ.", "VASP then ran HSE06 on four of the defect's structures and on the perfect cell, with the atoms held. Those are the states that were stable in r²SCAN or might become so, and the hybrid hasn't tested any other charge. The valence-band top is the perfect cell's highest level, moved by r²SCAN's step from its k-point to the true top, and the gap of 3.9 eV is HSE06's by our DFT code. These values leave out spin–orbit coupling, which narrows the ground state's gap by 0.09 eV.", "As the Fermi level rises through the gap, the defect's charge goes from +1 to −1. (+1/−1) lies 1.17 eV above the valence-band top and 2.75 eV below the conduction-band bottom. It takes more than one electron at once (negative U), and there the charge 0 lies 0.25 eV higher.", "Counting from the valence-band top, the study from r²SCAN's energies, in the same gap, has (+1/−1) at 1.06 eV.", "At a charge of −1, it has 6 O at 1.88 to 2.20 Å, where Hf had 7 O at 2.01 to 2.43 Å (of which 1 O is now 2.99 Å away). At a charge of +1, it has 6 O at 1.86 to 2.04 Å, where Hf had 7 O at 2.01 to 2.43 Å (of which 1 O is now 2.76 Å away), and lies 0.3 Å off the site, and one O atom has moved 0.9 Å off its site, and two O have formed a bond of 1.51 Å.", "At a charge of +1, HSE06 leaves a force of 1.3 eV/Å, net of any in the perfect cell, on an atom, so that state might gain up to some tenths of an eV by relaxing.", "Much of the conduction-band bottom lies on Ce, whose 4f levels r²SCAN misplaces, so the defect's levels are less sure than usual.", "HSE06 often makes so wide a gap too narrow, by a few tenths of an eV or, in the widest, by over 2 eV, so levels may lie further from one edge or both than is given, and one just inside the true gap may be missed."]}, "run_times": {"this_property": ["Our DFT code, r²SCAN single point (24 atoms, 40 k-points): 22 s on 4 vCPUs (AMD EPYC 9R45).", "Our DFT code, HSE06 single point with band energies (24 atoms, 50 k-points, bands at 3 k-points): 9.1 min on 16 vCPUs (AMD EPYC).", "Our DFT code, r²SCAN single point with band energies (24 atoms, 64 k-points, bands at 4 k-points): 18 s on 16 vCPUs (AMD EPYC).", "Our DFT code, r²SCAN DFPT Γ-point phonons, permittivity and Born charges with their ground state (24 atoms, 50 k-points, 72-point k-mesh for the field's response in a reduced basis): 28 min on 16 vCPUs (AMD EPYC).", "pydefect, finite-size charge corrections, 22 runs: 2 to 5 s each on 4 vCPUs (AMD EPYC), summing to 68 s.", "Its runs, timed or not, include those on the perfect crystal, and the semilocal search for the defect's structures."]}}